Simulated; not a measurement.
{"formula": "Ce2SbON", "space_group": "I-4m2", "property": "refractive index and optical absorption", "method": {"name": "r²SCAN with spin–orbit coupling, by independent particles, with the shift that would give HSE06's gap without the coupling, and without excitons, local fields or phonons", "program": "dft"}, "notes": ["Optical spectrum by independent particles, in the DFT code with r²SCAN and spin–orbit coupling, on the structure that r²SCAN relaxed, without excitons, local fields or phonons. Each transition is smeared by 0.1 eV, which limits how well an onset is placed.", "The remaining notes are on the crystal's structure and ground state.", "The ground state's two gaps alone don't show whether spin–orbit coupling has inverted the bands.", "With spin–orbit coupling a gap in r²SCAN is usually too narrow, unless the bands are inverted, so it needn't be nearer the real one than the gap without."], "caution": "Some of these results are doubtful; see the notes after them.", "values": {"refractive_index_at_589_nm": null, "onset_of_direct_absorption_at_1_per_μm_eV": null}, "structure": {"cell": {"a": 3.972, "c": 12.738}, "sites": [["Ce", "4e", 0, 0, 0.3406], ["Sb", "2a", 0, 0, 0], ["O", "2c", 0, 0.5, 0.25], ["N", "2d", 0, 0.5, 0.75]], "relaxed_in": "r²SCAN", "starting_structure": "a guess, made by putting other elements into another crystal's structure, and relaxing or resizing it with learned potentials"}, "ground_state": {"method": "r²SCAN", "program": "dft", "energy_above_hull_meV_per_atom": 6, "magnetic_order": "none"}, "notes_on_the_results": {"notes": ["Since the unshifted direct gap with the coupling is so narrow, none of the figures in these notes is given as a value.", "Every transition is moved up by 0.11 eV, which without the coupling would make the least direct gap 0.30 eV, as in HSE06. The coupling narrows r²SCAN's least direct gap by 0.11 eV, to 0.07 eV, which the shift makes 0.18 eV. It narrows r²SCAN's band gap by 0.12 eV, and the same change turns the 0.30 eV in HSE06 into 0.18 eV.", "Averaged over polarisations, absorption reaches 1 per μm (10⁴ cm⁻¹) at 0.21 eV, which is 0.04 eV above the band gap of 0.18 eV, and 10 per μm at 0.44 eV. At 589 nm (2.10 eV) it is 58 per μm.", "Some polarisation reaches 1 per μm at 0.19 eV, and at 0.28 eV all of them do, a spread of 0.09 eV. By axis, it is first reached at 0.19 eV across c and 0.28 eV along c.", "Up to 7 eV, the mean ε₂, smoothed by 0.1 eV, has peaks of 26 at 0.5 eV, 23 at 1.6 eV, 7.1 at 4.6 eV and 8.0 at 5.6 eV.", "With the ions held, the mean permittivity is 38.11 in the static limit, for a long-wave index of 6.17 and a birefringence of 1.370. At 589 nm the mean refractive index is 2.31 (2.22 across c and 2.54 along c), with a birefringence of 0.323. That photon's energy lies above the direct gap, so the index there is the real part of a complex one, and can change fast with the wavelength. The mean index doesn't rise from 656 nm to 486, where it is 2.90 and 2.11, so it has no Abbe number.", "Sunlight (AM1.5G) offers 69.0 mA/cm² above the band gap of 0.18 eV, of which a film 500 nm thick on a mirror, with no reflection at its front, absorbs 68.9. With only the radiative loss of a perfect absorber with that gap, the film's efficiency would be 1.0%.", "Without the coupling, by the same functional and shift, absorption would reach 1 per μm at 0.32 eV, which is 0.02 eV above its band gap of 0.30 eV; the spread between polarisations would be 0.11 eV; at 589 nm the absorption would be 61 per μm and the index 2.10; the film's efficiency would be 4.9%.", "The shift exceeds the unshifted direct gap with the coupling, so the strength of the absorption near the edge is uncertain. With the coupling the unshifted direct gap is under 0.15 eV. In this sum one k-point at so narrow a gap stands for its whole cell of the mesh, or is missed, so the absorption near the edge and the permittivity can be out several times over. r²SCAN misplaces the f levels of Ce, so the transitions from or to them are unreliable.", "The remaining notes are on the crystal's structure and ground state.", "The crystal lies 6 meV per atom above another structure of this formula, one from our own calculations in space group Cmme.", "In r²SCAN, a gap as narrow as this crystal's is often half the real one, or less."], "on_the_method": {"known_error": "Our tests don't cover a spectrum that fails its checks."}}, "run_times": {"this_property": ["r²SCAN single point (5 atoms, 100 k-points): 7 s on 4 vCPUs (AMD EPYC).", "HSE06 single point with band energies, 3 runs (5 atoms, 147 k-points): from 47 s (bands at 3 k-points) to 53 s (bands at 4 k-points) on 16 vCPUs (AMD EPYC), summing to 2.5 min.", "HSE06 single point (5 atoms, 147 k-points): 37 s on 16 vCPUs (AMD EPYC).", "r²SCAN+SOC single point with band energies (5 atoms, 147 k-points, with a search for the band edges over many further k-points): 7 s on 16 vCPUs (AMD EPYC).", "r²SCAN+SOC ground state and band symmetries (5 atoms, 8×8×8 k-mesh): 22 s on 16 vCPUs (AMD EPYC).", "r²SCAN+SOC single point with independent-particle optics (5 atoms, 243 k-points, 30,375-point k-mesh for the optics, 90 empty bands): 12 min on 32 vCPUs (AMD EPYC).", "r²SCAN single point with independent-particle optics (5 atoms, 243 k-points, 30,375-point k-mesh for the optics, 70 bands): 73 s on 16 vCPUs (AMD EPYC).", "r²SCAN single point with independent-particle optics (5 atoms, 400 k-points, 200-point k-mesh for the optics, 70 bands, k·p interpolation between the k-points): 33 s on 4 vCPUs (AMD EPYC).", "Together these used 7.8 vCPU-hours."]}}